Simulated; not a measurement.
{"formula": "ScCo4Sn6", "space_group": "I-42m", "property": "magnetocrystalline anisotropy and orbital moments", "method": {"name": "r²SCAN with spin–orbit coupling, in the projected form, by second variation, summed by tetrahedra, without the spins' canting", "program": "dft", "known_error": "On 20 ferromagnetic metals in our tests, given their measured structures and orders, it had the measured easy direction for 16 and the anisotropy constant within a factor of two for 10, but another order can reverse its sign. r²SCAN has no unique form for spins that can tilt. On 60 random magnets with small cells, in the DFT code but with smearing, older PAW data and coarser k-meshes, the spin–orbit part in its multicollinear form, which we trust less, differed from the projected form's by a median of 21%, and had the other sign for 6."}, "notes": ["The anisotropy is for 0 K, and includes the dipolar energy. We haven't tested the orbital moments against measurements.", "The remaining notes are on the crystal's structure and ground state.", "r²SCAN puts the magnetic metals Cr, Fe and Co too low in energy beside many of their compounds, so one that has been made can seem unstable, most of all where that element is among its competing phases. r²SCAN puts grey tin, the reference for Sn, about 0.1 eV per atom too far below white tin, the metal (against the real difference in Mehl et al., arXiv:2010.07168). So a metal's formation energy can be about 0.1 eV too high for each Sn atom, as our fit to measured intermetallics also finds, with a wide scatter. That changes its energy above the hull only where elemental Sn is a competing phase."], "caution": "The crystal's structure or ground state is in some doubt; see the notes after the results.", "structure": {"cell": {"a": 6.589, "c": 9.313}, "sites": [["Sc", "2a", 0, 0, 0], ["Co", "8i", 0.177, 0.177, 0.4284], ["Sn", "4c", 0, 0.5, 0], ["Sn", "8i", 0.1675, 0.1675, 0.7115]], "relaxed_in": "r²SCAN", "starting_structure": "a calculated one from the Open Quantum Materials Database"}, "values": {"anisotropy_constant_MJ_per_m3": 0.073, "anisotropy_energy_meV_per_magnetic_atom": 0.023, "easy_axis": "c", "direction_is_clear_of_the_k_point_error": true, "spin_magnetisation_T": 0.09, "orbital_moments_μB": {"spins along c": {"Sc": 0.005, "Co": 0.023}, "spins along a": {"Sc": -0.008, "Co": 0.022}}}, "ground_state": {"method": "r²SCAN", "program": "dft", "energy_above_hull_meV_per_atom": 56, "magnetic_order": "ferromagnetic"}, "notes_on_the_results": {"notes": ["Spin–orbit coupling is added to the collinear state by second variation. In r²SCAN the spin moments within atomic spheres are Sc 0.13, Co 0.40 μB.", "The easy axis is c. Spins at right angles to it, along a, cost 0.0230 meV per magnetic atom more, so K = 0.073 MJ/m³, to within about 0.003 from the k-points and how they are summed.", "In meV per magnetic atom, the energy along a less that along c is made of +0.0212 from spin–orbit coupling in second variation with smearing, +0.0021 from removing the smearing and −0.0002 from the dipolar fields between the atoms (without a sample's shape). Half the change in each element's spin–orbit energy is Sc −0.0013, Co +0.0123, Sn +0.0120. That splits what two elements cause together equally between them, and would add up to the first part if second order were exact.", "Orbital moments are means over a site's atoms, projected on orthogonalised (Löwdin) atomic orbitals, in second variation, and positive where parallel to the atom's spin.", "The anisotropy field 2|K|/M would be 2.15 T and the hardness 3.55, but no field, magnetic hardness or energy product is given as a value where μ₀M is under 0.2 T.", "The dipolar part is summed over the spin density of the run without spin–orbit coupling. It leaves out each atom's field on itself, taking an atom to be all the points that lie nearest to it.", "In its projected form, r²SCAN sees the spin density only along the direction that is being tested, so a tilt of the spins away from that direction has no exchange field. Symmetry lets the spins cant when they lie along some of these directions. The projected form leaves out the energy of that canting, which can exceed the whole anisotropy, and reverse its sign.", "The finest k-mesh has 1,536 points. The directions' energies are summed on it by tetrahedra, which have no smearing but converge more slowly with the k-mesh. The density, the spin and orbital moments and the elements' shares have a Gaussian smearing of 0.1 eV. The PAW data and the cutoff, of 561 eV, are the defaults of the DFT code.", "The remaining notes are on the crystal's structure and ground state.", "DFT often gives a metal weak moments that the real one lacks, so this one's may not be real."]}, "run_times": {"this_property": ["r²SCAN single point (11 atoms, 192 k-points, spin-polarised): 81 s on 4 vCPUs (Intel Xeon).", "NumPy and SciPy, dipolar sum over the spin density: 15 s on 4 vCPUs (Intel Xeon).", "r²SCAN single point with force-theorem magnetic anisotropy, continued from the converged state, 2 runs (11 atoms, 192 k-points, spin-polarised): 3.6 min and 12 min (1,536-point k-mesh for the non-self-consistent bands) on 4 vCPUs (Intel Xeon).", "Together these used 67 vCPU-minutes."]}}